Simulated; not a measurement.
{"formula": "Ba3Fe2ScO8", "space_group": "P2/c", "property": "magnetic moments under pressure", "method": {"name": "r²SCAN+U (U = 2.5 eV on Fe), from cells of slightly less and more volume with the shape and atoms relaxed, at 0 K", "program": "dft", "known_error": "In our tests of r²SCAN on three strongly magnetic metals, the net moment's fall with pressure was within 12% of the measured one in two of them, but three times too small in YFe₂, and in 29 crystals whose d ln m/d ln V was 1 or more, another meta-GGA found no magnetic order in half, and typically differed by a factor of two in the rest."}, "notes": ["The remaining notes are on the crystal's structure and ground state.", "r²SCAN+U can choose the wrong magnetic order, or give one to a crystal that really has none."], "caution": "Some of these results are doubtful; see the notes after them.", "structure": {"cell": {"a": 7.449, "b": 5.843, "c": 10.078, "beta": 90.66}, "sites": [["Ba", "2e", 0, 0.1933, 0.25], ["Ba", "4g", 0.3448, 0.2525, 0.583], ["Fe", "4g", 0.2222, 0.254, 0.9162], ["Sc", "2f", 0.5, 0.2475, 0.25], ["O", "4g", 0.0133, 0.2044, 0.5867], ["O", "4g", 0.3209, 0.2566, 0.0869], ["O", "4g", 0.3312, 0.4976, 0.3367], ["O", "4g", 0.3341, 0.0031, 0.8334]], "relaxed_in": "r²SCAN+U (U = 2.5 eV on Fe)", "starting_structure": "a calculated one from the Alexandria database"}, "values": {"log_moment_slope_with_log_volume": 0.09, "hydrostatic_bulk_modulus_GPa": 87.8}, "ground_state": {"method": "r²SCAN+U", "program": "dft", "energy_above_hull_meV_per_atom": 59, "magnetic_order": "ferromagnetic", "kind_of_order_is_decided_in_this_method": false}, "notes_on_the_results": {"notes": ["With 2% less and more volume (steps of 0.02 in ln V), and the shape and atoms relaxed, in the same magnetic order, the pressure changes by +1.84 and −1.67 GPa, which is a bulk modulus of 87.8 GPa. Each 1% of volume changes a by 0.29%, b by 0.35% and c by 0.36%, and the angles too.", "The integral of the spin density's size, which is 0.66 μB per atom, changes by −0.16% when squeezed and by +0.19% when stretched, so d ln m/d ln V is 0.09. The net moment doesn't change.", "Its elastic constants didn't settle whether the structure is mechanically stable, and these results are for it with its symmetry kept.", "The remaining notes are on the crystal's structure and ground state.", "The crystal's relaxation began in space group P-3m1 with 14 atoms in the primitive cell, and didn't keep that symmetry.", "The magnetic order is undecided, since an order that lay near or below parallel spins in rougher runs has no final run on this structure.", "The ground state's Fermi level lies about 0.2 eV below a gap of about 2.2 eV, with 2 holes between them for every 28 atoms.", "The crystal comes out as a metal with its U, which suits insulators: a U favours moments, and an order of charges or orbitals that would open a gap can be missed."]}, "run_times": {"this_property": ["r²SCAN+U relaxation in a fixed cell, 7 runs (56 atoms, 120 k-points, spin-polarised): from 11 min (6 steps) to 14 min (5 steps) on 16 vCPUs (Intel Xeon), summing to 85 min."]}}